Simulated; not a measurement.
{"formula": "Zr2Ir2Zn", "space_group": "Immm", "property": "Mössbauer parameters", "of": {"nucleus": "193Ir"}, "method": {"name": "r²SCAN", "program": "dft", "known_error": "These runs use's own PAW data, which differ from the ground state's."}, "notes": ["Spin–orbit coupling is left out, which can move the gradients at and beside Ir. In our tests it moved some heavy elements' by next to nothing, and Bi's in Bi₂Se₃ by over half.", "Where the asymmetry is near 1, the signs and Vzz's axis say little."], "structure": {"cell": {"a": 4.186, "b": 5.597, "c": 7.628}, "sites": [["Zr", "4i", 0, 0, 0.3015], ["Ir", "4g", 0, 0.2626, 0], ["Zn", "2b", 0, 0.5, 0.5]], "relaxed_in": "r²SCAN", "starting_structure": "a calculated one, made by putting other elements into a structure from the Materials Project or the Crystallography Open Database and relaxing it with the learned potential PET-OMat"}, "values": {"sites": {"Ir": {"isomer_shift_mm_per_s": 1.5, "quadrupole_splitting_mm_per_s": 4.98, "Vzz_1e21_V_per_m2": 29.0, "asymmetry": 0.86, "Vzz_axis": "along c"}}}, "ground_state": {"method": "r²SCAN", "program": "dft", "energy_above_hull_meV_per_atom": 81, "magnetic_order": "none"}, "notes_on_the_results": {"notes": ["The parameters are for atoms at rest. Velocities are for the γ ray of 73 keV. The splitting has the sign of eQVzz, for the ground level's tabulated quadrupole moment Q of +751 mb (Stone, IAEA, INDC(NDS)-0833, 2021).", "By Löwdin's projections in the DFT code, Ir's d orbitals hold 8.13 electrons, and dxy + dx²−y² − (dxz + dyz)/2 − dz² is −0.04, with z along the axis of Vzz. These counts move charge from anions to cations, so they compare only between sites with like neighbours, and to about 0.03 electron. A positive imbalance makes Vzz more positive, but uneven p orbitals, which aren't counted, often outweigh it.", "The isomer shift is against Ir metal, from the density at the nucleus by a straight line that is fitted to the measured shifts of 7 sites. So few sites make the known error itself unsure, and five of them are complex ions, which we calculated in salts of our own choice."]}, "run_times": {"this_property": ["r²SCAN single point with electric field gradients (5 atoms, 4,800 k-points): 2.2 min on 4 vCPUs (Intel Xeon).", "r²SCAN single point with electric field gradients on a coarser k-mesh as a check (5 atoms, 2,025 k-points): 46 s on 4 vCPUs (Intel Xeon).", "r²SCAN single point (5 atoms, 1,152 k-points): 22 s on 4 vCPUs (AMD EPYC).", "Together these used 13 vCPU-minutes."]}}